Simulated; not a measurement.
{"formula": "La2NiFeO6", "space_group": "C2/m", "property": "band gap", "method": {"name": "HSE06, without phonons or spin–orbit coupling", "program": "dft", "known_error": "In our tests HSE06 and r²SCAN disagreed on which magnets are half-metals, as on Co₂MnSi and Co₂FeSi, and we have no test of one spin's gap against measurement."}, "notes": ["HSE06 exaggerates a metal's splitting of the spins, and can make a half-metal of one that really has no such gap, or no moments.", "The calculation keeps the crystal's symmetry, so it could miss a gap that needs orbitals or charges to order, or atoms to pair.", "The remaining notes are on the crystal's structure and ground state.", "r²SCAN+U can choose the wrong magnetic order, or give one to a crystal that really has none."], "caution": "The crystal's structure or ground state is in some doubt; see the notes after the results.", "structure": {"cell": {"a": 9.552, "b": 5.466, "c": 5.551, "beta": 125.57}, "sites": [["La", "4i", 0.2505, 0, 0.7562], ["Ni", "2a", 0, 0, 0], ["Fe", "2d", 0, 0.5, 0.5], ["O", "4i", 0.2527, 0, 0.3258], ["O", "8j", 0.0398, 0.2517, 0.7868]], "relaxed_in": "r²SCAN+U (U = 2.4 eV on Ni and 2.5 eV on Fe)", "starting_structure": "a calculated one from the Alexandria database"}, "values": {"band_gap_eV": 0.0, "gap_of_one_spin_eV": 3.75, "sizes_of_the_largest_moments_within_atomic_spheres_μB": {"Fe": 3.77, "Ni": 1.48}}, "ground_state": {"method": "r²SCAN+U", "program": "dft", "energy_above_hull_meV_per_atom": 11, "band_gap_eV": 0.0, "magnetic_order": "ferromagnetic"}, "notes_on_the_results": {"notes": ["It is a half-metal in HSE06: the minority spin has a gap of 3.75 eV, with the Fermi level about 1.5 eV above the gap's lower edge.", "In r²SCAN+U it is a half-metal too.", "The remaining notes are on the crystal's structure and ground state.", "The crystal comes out as a metal with its U, which suits insulators: a U favours moments, and an order of charges or orbitals that would open a gap can be missed."]}, "run_times": {"this_property": ["HSE06 single point with band energies, 2 runs (10 atoms, 5×5×5 k-mesh, bands at 8 k-points, spin-polarised): 47 to 55 s each on 16 vCPUs (AMD EPYC).", "PBEsol+U single point, 2 runs (10 atoms, 3×3×3 k-mesh, spin-polarised): 7 to 9 s each on 4 vCPUs (AMD EPYC).", "PBEsol+U search for the lowest filling of the orbitals (10 atoms, 3×3×3 k-mesh, spin-polarised, light settings): 22 s on 4 vCPUs (AMD EPYC).", "Together these used 30 vCPU-minutes."]}}